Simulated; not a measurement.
{"formula": "Rb2KAs2", "space_group": "C2/c", "property": "magnetic ground state among collinear orders", "method": {"name": "r²SCAN+rVV10", "program": "dft", "known_error": "On metals with no moment on V to Ni or in an f shell in our tests, it told rightly whether a magnet has a net moment or is an antiferromagnet in 4 of 7, gave moments to 7 of 18 that have no magnetic order, and made weak magnets' moments several times too large. Its competing phases and elements may have used any of our builds. Put on one zero, their energies agreed within 0.13 meV per atom in nine of ten, but about one magnetic run in fifty ended in another state."}, "notes": ["The moments are spins alone, and a site's is that within a sphere whose radius is about 0.4 of its atom's shortest bond."], "caution": "Some of these results are doubtful; see the notes after them.", "structure": {"cell": {"a": 11.93, "b": 6.52, "c": 9.641, "beta": 104.38}, "sites": [["Rb", "8f", 0.1519, 0.1695, 0.1449], ["K", "4e", 0, 0.6408, 0.25], ["As", "8f", 0.1582, 0.3252, 0.4996]], "relaxed_in": "r²SCAN+rVV10", "starting_structure": "a calculated one from the Alexandria database"}, "values": {"magnetic_order": "ferromagnetic", "kind_of_order_is_decided_in_this_method": false, "net_moment_μB_per_formula_unit": 1.0, "magnetisation_T": 0.064, "site_moments_μB": {"As": 0.16}, "spin_polarisation_at_fermi_level_percent": -99, "whole_band_gap_of_the_insulating_spin_eV": 0.78, "list_of_orders": [{"order": "parallel spins", "energy_meV_per_magnetic_atom": 0}, {"order": "spins opposed in none of the As–As pairs at 4.41 Å and 1/3 at 5.33 Å (0.2 μB on only 3/4 of the As)", "energy_meV_per_magnetic_atom": 13.2}, {"order": "no moments", "energy_meV_per_magnetic_atom": 53}]}, "ground_state": {"method": "r²SCAN+rVV10", "program": "dft", "energy_above_hull_meV_per_atom": 65}, "notes_on_the_results": {"notes": ["By their coarse meshes of k-points, the list's energies can be several meV off.", "The polarisation is averaged over about 0.1 eV, and is negative since it favours the minority spin.", "The magnetic order is undecided, since the lowest states are too close to rank with confidence. One of them has a net moment of 0.3 μB per formula unit, and the values are for another. DFT often gives a metal weak moments that the real one lacks, so this one's may not be real.", "No state is clearly lower than this one, of those found from 12 collinear starts. The list's distances and energies, per As, are from rougher runs with fewer k-points, on the structure relaxed from parallel spins. With the two compared states relaxed and with the full k-points, the best other state (spins opposed in 1/4 of the pairs at 4.41 Å and 5/12 at 5.33 Å) lies 1.5 meV per As higher. One rougher run, whose opposed spins are slight within the atomic spheres, ended 1.0 meV per As below parallel spins, and isn't counted among the other states.", "It is a half-metal, with its gap in the majority spin."]}}